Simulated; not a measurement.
{"formula": "Y2Cu2O2TeSe", "space_group": "P4mm", "property": "Raman spectrum", "method": {"name": "harmonic modes at Γ, from force constants, Born charges and Raman tensors by perturbation theory in r²SCAN, with Placzek's formula for a powder's areas at 532 nm and 300 K, off resonance", "program": "The DFT code, with our own scripts for the modes, their symmetries and their areas", "known_error": "In our tests on 40 insulators, half of 110 measured Raman lines were met within 1.4%, and nine in ten within 7%; the line of largest area was the one that is measured strongest in 8 of 10 crystals (whose spectra we took from memory), and no efficiency was set against a measured one."}, "notes": ["Strongest means of largest area. Widths aren't calculated, and a narrow line may stand taller.", "Only a few kinds of bond are examined in naming a mode's motion, so it may also stretch others.", "Copper's filled 3d levels lie too high in r²SCAN, which often makes the gap far too narrow, so the electrons' response may be several times too large.", "Stability away from Γ wasn't calculated.", "The values leave out spin–orbit coupling.", "The remaining notes are on the crystal's structure and ground state.", "r²SCAN puts Cu's and Ag's filled d levels too high, so such a compound's gap is typically 0.6 to 1.1 eV too narrow, and can close.", "With spin–orbit coupling a gap in r²SCAN is usually too narrow, so it needn't be nearer the real one than the gap without."], "caution": "Some of these results are doubtful; see the notes after them.", "structure": {"cell": {"a": 3.929, "c": 9.057}, "sites": [["Y", "1a", 0, 0, 0], ["Y", "1b", 0.5, 0.5, 0.241], ["Cu", "2c", 0.5, 0, 0.6492], ["O", "2c", 0.5, 0, 0.1207], ["Te", "1a", 0, 0, 0.4505], ["Se", "1b", 0.5, 0.5, 0.8176]], "relaxed_in": "r²SCAN", "starting_structure": "a calculated one from the Open Quantum Materials Database"}, "values": {"lines_allowed_by_symmetry": 14, "strongest_line_cm-1": 61, "strongest_line_percent_of_area": 36, "strongest_line_efficiency_1e-9_per_cm_per_sr": 790, "total_efficiency_1e-9_per_cm_per_sr": 2200, "lines": [{"frequency_cm-1": 58, "symmetry": "E", "area_percent_of_strongest": 21, "kinetic_energy_and_motion": "Y 45%, Cu 39%"}, {"frequency_cm-1": 61, "symmetry": "E", "area_percent_of_strongest": 100, "kinetic_energy_and_motion": "Cu 55%, Se 27%"}, {"frequency_cm-1": 100, "symmetry": "A1", "area_percent_of_strongest": 8, "kinetic_energy_and_motion": "Y 54%, Cu 26%"}, {"frequency_cm-1": 103, "symmetry": "B1", "area_percent_of_strongest": 61, "kinetic_energy_and_motion": "Cu 100%"}, {"frequency_cm-1": 105, "symmetry": "E", "area_percent_of_strongest": 4, "kinetic_energy_and_motion": "Te 43%, Cu 40%"}, {"frequency_cm-1": 146, "symmetry": "E", "area_percent_of_strongest": 5, "kinetic_energy_and_motion": "Se 47%, Cu 43%"}, {"frequency_cm-1": 149, "symmetry": "A1", "area_percent_of_strongest": 7, "kinetic_energy_and_motion": "Te 58%, Cu 39%"}, {"frequency_cm-1": 161, "symmetry": "E", "area_percent_of_strongest": "<1", "kinetic_energy_and_motion": "Y 97%"}, {"frequency_cm-1": 170, "symmetry": "A1", "area_percent_of_strongest": 25, "kinetic_energy_and_motion": "Se 79%"}, {"frequency_cm-1": 235, "symmetry": "A1", "area_percent_of_strongest": 6, "kinetic_energy_and_motion": "Y 98%"}, {"frequency_cm-1": 350, "symmetry": "B1", "area_percent_of_strongest": 29, "kinetic_energy_and_motion": "O 100%; stretches Y–O"}, {"frequency_cm-1": 361, "symmetry": "E", "area_percent_of_strongest": "<1", "kinetic_energy_and_motion": "O 87%; stretches Y–O"}, {"frequency_cm-1": 463, "symmetry": "A1", "area_percent_of_strongest": "<1", "kinetic_energy_and_motion": "O 88%; stretches Y–O"}, {"frequency_cm-1": 509, "symmetry": "E", "area_percent_of_strongest": 10, "kinetic_energy_and_motion": "O 99%; stretches Y–O"}], "optical_modes_by_where_symmetry_allows_them": {"Raman": "2B1", "Raman and infrared": "5A1 + 7E"}, "mean_electronic_permittivity": 7.51}, "ground_state": {"method": "r²SCAN", "program": "dft", "energy_above_hull_meV_per_atom": 67, "magnetic_order": "none"}, "notes_on_the_results": {"notes": ["With a least direct gap of only 1.57 eV in r²SCAN, the Raman strengths are rough, and in our test a gap of 1.2 eV gave ZnO the wrong strongest line. They grow fast as a gap narrows, so any error in the gap shows in them, and a laser of 2.33 eV that is near the real gap, or above it, gives other strengths, by resonance.", "Polar modes are given at their transverse frequencies, with only the Raman area that is scattered within about 15 cm⁻¹ of those. Their longitudinal and oblique waves scatter at other frequencies, up to 563 cm⁻¹, and are left out of the lines, the total and the shares."]}, "run_times": {"this_property": ["r²SCAN DFPT Γ-point phonons, permittivity and Born charges with their ground state (8 atoms, 100 k-points, further k-points of its own for the field's response): 30 s on 16 vCPUs (AMD EPYC).", "r²SCAN DFPT Raman tensors and χ⁽²⁾ with their ground state (8 atoms, 108 k-points, 605-point k-mesh for the density and further k-points of its own for the field's response): 1.9 min on 16 vCPUs (AMD EPYC).", "Together these used 38 vCPU-minutes."]}}